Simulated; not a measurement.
{"formula": "Zr3Ga7", "space_group": "C2/m", "property": "plasma frequency and Fermi velocity", "method": {"name": "r²SCAN", "program": "The DFT code and BoltzTraP2 26.3.1", "known_error": "In our tests on 28 metals, its plasma frequencies missed the measured ones by 13% in the median and were mostly too high, most of all in the magnets Fe and FeSn, at 1.7 and 2.6 times the measured."}, "notes": ["BoltzTraP2 interpolated the bands from 2482 irreducible k-points. The sums over the Fermi surface are at 300 K, without spin–orbit coupling. The plasma frequency is Drude's, unscreened. All electrons are taken to have one mean free path λ, which isn't calculated. Correlations that make electrons heavier are left out."], "values": {"plasma_frequency_eV": 4.18, "rms_fermi_velocity_1e5_m_per_s": 5.43, "resistivity_times_mean_free_path_1e-16_ohm_m2": 16.9, "lowest_plasma_frequency_eV": 3.91, "highest_plasma_frequency_eV": 4.37, "resistivity_times_mean_free_path_along_best_axis_1e-16_ohm_m2": 15.7, "resistivity_times_mean_free_path_along_worst_axis_1e-16_ohm_m2": 18.9}, "structure": {"cell": {"a": 15.347, "b": 3.99, "c": 5.79, "beta": 99.65}, "sites": [["Zr", "2a", 0, 0, 0], ["Zr", "4i", 0.1832, 0, 0.5947], ["Ga", "2c", 0, 0, 0.5], ["Ga", "4i", 0.2102, 0, 0.1043], ["Ga", "4i", 0.3923, 0, 0.7191], ["Ga", "4i", 0.4073, 0, 0.208]], "relaxed_in": "r²SCAN", "starting_structure": "a calculated one from the Alexandria database"}, "ground_state": {"method": "r²SCAN", "program": "dft", "energy_above_hull_meV_per_atom": 35, "magnetic_order": "none"}, "notes_on_the_results": {"notes": ["The plasma frequency is 4.37 eV at 2° from the normal to the bc plane, 4.24 along b and 3.91 at 2° from c, with a root mean square of 4.18. On their own k-mesh, these sums have 0.40 states per eV and atom at the Fermi level.", "The resistivity times λ is 15.7 × 10⁻¹⁶ Ω m² along b, 16.3 at 6° from a and 18.9 at 6° from the normal to the ab plane, with a harmonic mean of 16.9."]}, "run_times": {"this_property": ["r²SCAN single point with band energies, 7 runs (10 atoms, 288 k-points): from 10 s (bands at 128 k-points) to 56 s (bands at 2,482 k-points) on 16 vCPUs (AMD EPYC), summing to 2.9 min.", "BoltzTraP2, band interpolation and Boltzmann transport, 4 runs (10 atoms, 4 bands): from 4 s (128 irreducible k-points) to 28 s (2,482 irreducible k-points) on 4 vCPUs (AMD EPYC), summing to 42 s.", "Together these used 48 vCPU-minutes."]}}